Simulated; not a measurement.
{"formula": "OsP2", "space_group": "Pnnm", "property": "relaxed structure and ground state", "method": {"name": "BEEF-vdW", "program": "VASP 6.6.1", "in_general": "The crystal is relaxed with density functional theory in VASP, a plane-wave PAW code, using BEEF-vdW, a nonlocal van der Waals functional that was trained on molecules, solids and surfaces, with spin. DFT starts from a learned potential's guess (PET-MAD or PET-OMat) where that lies near the starting structure, and from the starting structure too where the guess goes far. A few collinear magnetic orders are tried wherever a moment survives, and the relaxation keeps the starting symmetry unless such an order lowers it. All this is at 0 K, for perfectly ordered crystals, without zero-point energy, spin–orbit coupling or a Hubbard U. VASP gives the energies, forces and stresses, and our own optimiser moves the atoms and the cell, with the stress corrected for the finite cutoff."}, "values": {"volume_Å3_per_atom": 14.99, "density_g_per_cm3": 9.31, "formation_energy_eV_per_atom": -0.484, "band_gap_eV": 0.78, "least_direct_gap_eV": 1.03, "magnetic_order": "none"}, "structure": {"cell": {"a": 5.129, "b": 5.941, "c": 2.952}, "sites": [["Os", "2a", 0, 0, 0], ["P", "4g", 0.1621, 0.3728, 0]], "relaxed_in": "BEEF-vdW", "starting_structure": "a measured one from the Crystallography Open Database", "before_relaxation": {"space_group": "Pnnm", "cell": {"a": 5.101, "b": 5.902, "c": 2.918}, "sites": [["Os", "2a", 0, 0, 0], ["P", "4g", 0.1634, 0.3723, 0]]}}, "measured": ["Measured at an unlisted temperature: a = 5.101 Å, b = 5.902 Å and c = 2.918 Å (Acta Chemica Scandinavica A 31, 253, 1977; COD 9009916). The relaxed volume is 2.4% larger. In the measured cell, the relaxed fractional coordinates put every atom within 0.01 Å of its measured place."], "notes_on_the_results": {"notes": ["Relaxed OsP₂: space group Pnnm, 6 atoms in the primitive cell, 14.99 Å³ per atom, 9.31 g/cm³", "Neighbours: Os has 6 P (2 at 2.37 and 4 at 2.40 Å) and 2 Os at 2.95 Å [OsP₆ octahedron, angles 76 to 104°]. P has 1 P at 2.25 Å and 3 Os (1 at 2.37 and 2 at 2.40 Å).", "Formation energy: −0.484 eV per atom, from hcp Os (space group P6_3/mmc) and black P (space group Cmce; measured enthalpies start from red P or else from white P, which lies higher).", "Magnetism: no moments survive from a start with parallel spins.", "Band gap (BEEF-vdW): 0.78 eV, indirect, from a point near k = (0, 0.37, 0.19) to a point near k = (0, 0, 0.15). The least direct gap is 1.03 eV, at a point near k = (0, 0, 0.06). Here k is in the reciprocal axes of the conventional cell."]}, "run_times": {"this_calculation": ["The learned potential PET-MAD, first guess at the structure, which DFT may not use (6 atoms): 11 s on 4 vCPUs (AMD EPYC).", "VASP, BEEF-vdW single point, 2 runs (6 atoms): 32 s (54 k-points, spin-polarised, light settings) and 39 s (224 k-points) on 16 vCPUs (AMD EPYC).", "The learned potential PET-OMat, finite-difference Hessian to precondition DFT's relaxation (6 atoms): 11 s on 4 vCPUs (AMD EPYC).", "VASP, BEEF-vdW relaxation (6 atoms, 54 k-points, 4 steps): 67 s on 16 vCPUs (AMD EPYC).", "VASP, BEEF-vdW single point with band energies (6 atoms, 224 k-points, bands at 309 k-points): 78 s on 16 vCPUs (AMD EPYC).", "Together these used 59 vCPU-minutes."]}}